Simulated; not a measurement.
{"formula": "NpSbTe4", "space_group": "C2/m", "property": "Mössbauer parameters", "of": {"nucleus": "121Sb"}, "method": {"name": "r²SCAN+rVV10", "program": "dft", "known_error": "In our tests its isomer shifts missed 16 measured ones by 0.5 mm/s on average, and its quadrupole couplings missed 83 measured ones of various elements, three of them Sb's, by 10% in the median."}, "notes": ["The parameters are for atoms at rest. Velocities are for the γ ray of 37.13 keV. The coupling is eQVzz, for the ground level's tabulated quadrupole moment Q of −543 mb (Stone, IAEA, INDC(NDS)-0833, 2021).", "The hyperfine field rests on the calculated magnetic order, leaves out its orbital and dipolar parts, and isn't given as a value. At Sb in Pd₂MnSb it was 15% too large (Phys. Rev. C 13, OSTI 7362589).", "The isomer shift is against InSb, from the density at the nucleus by a straight line that is fitted to the measured shifts of 16 sites. In our tests that line put InSb itself at +0.47 mm/s, and not at zero. How well it ranks similar crystals hasn't been tested.", "Spin–orbit coupling is left out, which can move the gradients at and beside Np, Sb and Te. In our tests it moved some heavy elements' by next to nothing, and Bi's in Bi₂Se₃ by over half.", "The gradients are those of the magnetic state, whose order, uneven filling of the orbitals or slight distortion can give a site a gradient or an asymmetry that the structure's symmetry forbids.", "The remaining notes are on the crystal's structure and ground state.", "A partly filled 5f shell has several states in r²SCAN, and a calculation can end in one that is up to 0.1 eV per atom above the lowest, with another gap and another ranking of the magnetic orders. In our tests, r²SCAN's volumes for metals with moments on uranium, plutonium or americium ran from 6% too small to 15% too large.", "The ground state's moments on neptunium are the spins alone, without the orbital moments that spin–orbit coupling brings. The real moments on neptunium, and their order, may be quite different, and in many such metals they vanish.", "DFT can miss strong correlation in the 5f bands of neptunium, so the real states at the Fermi level may be quite different.", "r²SCAN+rVV10 can give a metal moments that are too large, or that the real one lacks, and can choose the wrong order."], "caution": "The crystal's structure or ground state is in some doubt; see the notes after the results.", "structure": {"cell": {"a": 15.416, "b": 4.198, "c": 7.498, "beta": 120.34}, "sites": [["Np", "2a", 0, 0, 0], ["Sb", "2d", 0, 0.5, 0.5], ["Te", "4i", 0.136, 0, 0.8078], ["Te", "4i", 0.368, 0, 0.6918]], "relaxed_in": "r²SCAN+rVV10", "starting_structure": "a guess, made by putting other elements into a known structure and scaling its cell"}, "values": {"sites": {"Sb": {"isomer_shift_mm_per_s": -4.1, "quadrupole_coupling_mm_per_s": -2.25, "Vzz_1e21_V_per_m2": 5.12, "asymmetry": 0.13, "Vzz_axis": "along c", "contact_hyperfine_field_T": null}}}, "ground_state": {"method": "r²SCAN+rVV10", "program": "dft", "energy_above_hull_meV_per_atom": 202, "magnetic_order": "antiferromagnetic"}, "notes_on_the_results": {"notes": ["At Sb the calculation gives a contact hyperfine field of size 6.0 T.", "By Löwdin's projections, Sb's valence shell holds 1.82 s and 2.75 p electrons, of which the p orbital along the axis of Vzz holds 0.89 electrons, and the two across it 0.93 each on average. These counts move charge from anions to cations, so they compare only between sites with like neighbours, and to about 0.03 electron. In our tests an imbalance of under 0.2 electron followed the gradient poorly. In a few test crystals an s electron was worth about −19 mm/s of shift, and a p electron +1.", "The remaining notes are on the crystal's structure and ground state.", "Against the structure on which the magnetic orders were first compared, the lowest one's relaxation strains the crystal by up to 2.5%."]}, "run_times": {"this_property": ["r²SCAN+rVV10 single point with electric field gradients (12 atoms, 8×8×8 k-mesh, spin-polarised): 21 min on 32 vCPUs (Intel Xeon).", "r²SCAN+rVV10 single point with electric field gradients (12 atoms, 252 k-points, spin-polarised): 3.4 min on 16 vCPUs (Intel Xeon).", "r²SCAN+rVV10 single point (12 atoms, 252 k-points, spin-polarised): 3.9 min on 16 vCPUs (Intel Xeon).", "Together these used 13 vCPU-hours."]}}